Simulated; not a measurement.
{"formula": "Hf2CoNi6", "space_group": "C2/m", "property": "Bader charges", "method": {"name": "r²SCAN, with Bader's analysis of the density", "program": "our DFT code", "known_error": "In our tests on over 100 crystals, our DFT code's and VASP's mean charges of an element differed by 0.01 e in the median, and by about 0.3 e at most, in perchlorates, where our DFT code's match a calculation with all the electrons."}, "notes": ["Sites are numbered by element in the order of the structure's list, and are given only where an element's atoms differ by 0.05 e or more.", "A Bader charge is not an oxidation state: in a salt it's usually smaller, and in an alloy it also counts how the atoms share the space.", "Our own script averages the atoms' charges, and gives any maximum of the density on a bond between two like atoms of a non-metal or metalloid to those atoms.", "Electrons between the atoms, as in an electride, count as an atom's unless the density has a maximum there.", "The values leave out spin–orbit coupling.", "The remaining notes are on the crystal's structure and ground state.", "r²SCAN puts the magnetic metals Cr, Fe and Co too low in energy beside many of their compounds, so one that has been made can seem unstable, most of all where that element is among its competing phases.", "r²SCAN can give a metal moments that are too large, or that the real one lacks, and can choose the wrong order."], "values": {"mean_charges_e": {"Hf": 1.65, "Co": -0.29, "Ni": -0.5}, "charges_of_unlike_sites_e": {"Ni1": -0.47, "Ni2": -0.52}, "mean_basin_volumes_Å3": {"Hf": 12.8, "Co": 11.7, "Ni": 12.5}}, "structure": {"cell": {"a": 4.642, "b": 8.071, "c": 6.234, "beta": 105.58}, "sites": [["Hf", "4i", 0.3975, 0, 0.7282], ["Co", "2a", 0, 0, 0], ["Ni", "4e", 0.25, 0.25, 0], ["Ni", "8j", 0.1226, 0.1653, 0.3448]], "relaxed_in": "r²SCAN", "starting_structure": "a calculated one, made by putting other elements into a structure from the Materials Project or the Crystallography Open Database and relaxing it with the learned potential PET-OMat"}, "ground_state": {"method": "r²SCAN", "program": "our DFT code", "energy_above_hull_meV_per_atom": 62, "magnetic_order": "ferromagnetic"}, "run_times": {"this_property": ["Our DFT code, r²SCAN single point with Bader charges (9 atoms, 768 k-points, spin-polarised): 92 s on 16 vCPUs (AMD EPYC)."]}}